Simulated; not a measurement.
{"series": "The residual resistivity of carbides with Ti on sites of the other element, about 12 for each 100 of all the crystal's sites", "what_changes": "the host", "about": "These values are gathered from the members' own records, and the series may have further members that aren't given here. A pair of members is compared in the methods that have both. The methods disagree on it if two put it in opposite orders, each by more than any stated margin, and it's otherwise too close to tell if one is within that margin. Signs are counted likewise. A percentage is null where the mean size is within the margin. Agreement between methods doesn't show that they're right.", "quantities": [{"quantity": "the residual resistivity, in µΩ·cm", "methods_and_checks": ["The Kubo–Greenwood formula on plane-wave DFT in VASP, with our own extrapolation from an added scattering rate η to none, in three random supercells of about 200 sites, with their atoms at rest after relaxations by a learned potential and then PBEsol. The cells' scatter leaves a value unsure by several per cent or more, in all the methods alike, so close members' order is unsure. We didn't calculate whether a crystal would hold so much disorder. We compared about 680 of our results with about 3 defects for each 100 sites, in PBEsol, with the dilute limit by another method and program, which they needn't match exactly. In hosts with ample carriers, about 530 defects with no spin gave a median of 0.99 times that limit, with four fifths between 0.78 and 1.22 times, and all between 0.3 and 2.5. Another 70 weak scatterers, whose limit is under 5 µΩ·cm, gave 0.8 to 2.3 times, and 34 that were run with spin 0.2 to 1.9. In semimetals and other hosts with few carriers, 46 gave 0.1 to 3.3 times. That leaves out the cases that we call unresolved and ten whose guests lay in another place, and no larger amount was compared. The functionals share these errors, so their spread is no bound on them. This method narrowly passed its lab check on crystals. r²SCAN (or PBEsol, for three with moments) was off by a factor of 1.32 on average, where our limit for passing is 1.35, against the measured residual resistivities of 21 crystals with 2 to 26% of vacancies or solutes. It gave 0.6 to 1.3 times the measured value, but 3.5 times for one nitride whose perfect crystal is unstable. It put in the right order all ten pairs that differ only in amount, and whose measured values differ by over 20%. None had interstitials or exchanged atoms, and none was of NiAl, TiN, Ru, Mo, Rh or Ir."], "members": [{"member": "TaC (rock salt), with 12.0 for each 100 of all its sites, which is 24% of its Ta sites", "note": "Spin–orbit coupling, which these values lack, could matter for so weak a scatterer, as the cells have 5d atoms. We haven't sized it here, but in our other runs it raised some such defects' resistivities in other hosts by half or more.", "r²SCAN": 4.1, "PBEsol": 3.8, "LDA": 3.7}, {"member": "WC (WC type), with 11.8 for each 100 of all its sites, which is 24% of its W sites", "r²SCAN": 111.0, "PBEsol": 98.7, "LDA": 96.5}], "agreement": {"margin": 2.0, "all methods": {"on_each_member's_sign": {"agree": 2, "disagree": 0}, "on_each_pair's_order": {"agree": 1, "disagree": 0}}, "PBEsol against r²SCAN": {"on_each_member's_sign": {"agree": 2, "disagree": 0}, "on_each_pair's_order": {"agree": 1, "disagree": 0}, "mean_difference": -6.3, "mean_absolute_difference_as_percent_of_the_mean_size": 10.9, "mean_absolute_difference_in_changes_between_members_as_percent_of_their_mean_size": 11.2}, "LDA against r²SCAN": {"on_each_member's_sign": {"agree": 2, "disagree": 0}, "on_each_pair's_order": {"agree": 1, "disagree": 0}, "mean_difference": -7.45, "mean_absolute_difference_as_percent_of_the_mean_size": 12.9, "mean_absolute_difference_in_changes_between_members_as_percent_of_their_mean_size": 13.2}}}]}